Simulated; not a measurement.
{"material": "amorphous SiO₂/largely crystalline HfO₂ with an oxide layer of Tm, at 3.6×10¹⁴ cations/cm²", "family": "thinner and thicker dipole layers between amorphous silica and largely crystalline hafnia", "design": {"dopant": "Tm", "codopant": null, "share": 50, "cations": 4}, "added_cations_1e14_per_cm2": {"Tm": 3.63}, "method": "Learned potentials made this structure. NEP89 quenched the two films, and PET-MAD relaxed them, and then, with every mass set to 25 u, melted the middle of the stack at 5000 K, held it at 3200 K for 4.5 ps, cooled it to 1400 K in 9 ps and then to 100 K, and relaxed it. r²SCAN in our DFT code at 500 eV (PAW, Γ point, dipole correction) then relaxed it for up to 12 steps, towards 0.12 eV/Å. Atoms tagged 0 stayed where the potentials put them, and those tagged 2 moved as one body. The undoped stacks' and crystalline oxides' values were calculated beforehand in our DFT code, with the same PAW files. A threshold shift is the vacuum step of a blank, which is the same stack with a layer of HfO₂, less this stack's. The learned potential is poor for open 4f shells, so it melted Lu in place of Tm, and only the DFT relaxation tells the two apart. There Tm is trivalent, with its 4f electrons held in the core, so their levels are left out of the gap. The blank's layer has as many cations as this one. What HSE06 adds to the blank is taken from a blank with eight. No cell was tested for whether bonds still join the silica to the hafnia.", "check_against_measurements": "At this dose the method failed its check. With La, Al and Y, mean shifts from the blank were 0.165 V off, where predicting no shift gives 0.166, though the three came out in the measured order. From the stack with no layer, which wasn't the check's zero, they were 0.05 V off. The measured values were interpolated or scaled from other doses, and the other elements and quantities are unchecked at this one. No measured shift was compared for Tm.", "limits": "There is no silicon channel, gate metal or fixed charge, and the layer was put at the interface by hand. The potentials have no explicit long-range electrostatics. PET-MAD's energies favour large dipoles more than r²SCAN's do, so it probably exaggerates differences between layers. The slab's free faces can set its gap. The melt's height is fixed by an assumed volume for each oxide, which the added thickness mostly repeats.", "note": "This is one small glass. Its step scatters from glass to glass by 0.6 to 1.2 V, depending on the layer, so only the mean of many is a prediction. A state's shares are as our DFT code divides it among the atoms, and another division would give other shares.", "caution": "Some of these results are doubtful; see the notes after them.", "zero_of_the_shifts": "The blank only adds HfO₂ to HfO₂, which should shift nothing, yet its vacuum step lies 0.21 ± 0.05 V from that of the stack with no layer, for an unknown cause. So the zero of these shifts is unsure by about that much, and those from the blank were mostly more negative than the measured ones. This layer's mean shift is negative from the blank and positive from the stack with no layer, so the calculation doesn't show which way it moves a threshold.", "threshold_shift_of_all_cells_V": {"mean": -0.012, "standard_error": 0.068, "cells": 128, "mean_from_the_stack_with_no_layer": 0.201}, "r2SCAN": {"vacuum_step_hafnia_less_silica_eV": -1.376, "slab_gap_eV": 3.847, "highest_filled_state_shares": {"O": 0.92, "Si": 0.0, "Hf": 0.05, "Tm": 0.03}, "lowest_empty_state_shares": {"O": 0.39, "Si": 0.0, "Hf": 0.61, "Tm": 0.0}, "threshold_shift_V": -0.49, "largest_force_left_eV_per_angstrom": 0.423, "dopants": {"Tm": {"effective_coordination_number": 4.69, "oxygen_bond_angstrom": 2.167, "share_of_its_oxygens_on_Si": 0.76, "share_of_its_oxygens_on_Hf": 0.41}}, "Si_O_Si_bridges": 41, "oxygens_on_one_Si": 14, "O_O_bonds": 0}, "structure_from_the_learned_potentials": {"cell_angstrom": [10.5, 10.5, 28.0], "elements": "O Si O O Si Si O O O O O Si O Si O Si O O Si O O O O Si Si O Si O Si O Si O O O Si Si O O Si O O O Si O Si O Si Si Si O O O Si Si O O O Si O O O O O O O Si O O O O O O O O O Hf Hf O O O O O O O O Hf O O O O O O O Hf O O O O O O Hf Hf O O O O Hf O Hf Hf O O O Hf Hf O O O O Hf O O O Hf O Hf O O O Hf Hf Hf O Hf O Hf O Hf Hf Hf Hf O O Hf Tm O O Tm Tm O Tm O O O", "tags": "1000001100100110001011011011110010101011100100010011000011100010000010102122111222221221122212122111122111111221111212211121222222222211112211111111111111", "positions_angstrom": [[8.586, 9.213, 9.731], [5.124, 1.172, 6.32], [5.323, 3.706, 8.658], [8.865, 1.651, 6.023], [7.66, 2.62, 6.542], [10.136, 1.412, 6.993], [6.258, 3.162, 12.858], [3.641, 0.922, 10.194], [8.237, 4.099, 6.29], [4.528, 6.225, 8.664], [10.251, 8.074, 12.51], [8.641, 9.618, 8.15], [7.549, 8.554, 5.299], [2.977, 1.223, 16.483], [3.822, 2.576, 11.957], [0.167, 6.698, 8.684], [8.772, 8.165, 7.448], [3.753, 8.69, 9.125], [2.908, 10.072, 9.541], [9.89, 0.076, 7.872], [9.894, 3.759, 10.642], [7.335, 1.866, 14.848], [0.75, 8.021, 7.888], [9.671, 6.818, 11.644], [10.196, 8.886, 13.988], [2.434, 0.303, 8.184], [7.451, 8.417, 10.709], [8.118, 7.036, 11.24], [2.994, 2.421, 10.486], [3.245, 3.925, 9.865], [5.025, 7.752, 8.709], [9.002, 6.321, 5.48], [6.062, 1.96, 10.468], [10.246, 2.674, 8.022], [7.433, 3.31, 14.0], [6.013, 2.256, 8.855], [0.918, 8.531, 14.937], [3.163, 4.462, 7.261], [10.368, 2.49, 9.729], [0.992, 3.433, 12.814], [7.37, 9.441, 11.903], [3.552, 1.296, 5.94], [1.809, 5.321, 6.959], [2.834, 2.364, 17.601], [9.44, 5.14, 6.508], [1.423, 5.681, 8.512], [2.34, 0.419, 6.574], [10.067, 3.901, 12.291], [8.935, 7.883, 5.84], [7.305, 10.165, 7.426], [1.712, 9.673, 10.51], [8.829, 3.24, 13.15], [4.047, 4.688, 8.653], [1.264, 8.144, 6.339], [5.156, 1.198, 7.958], [0.493, 4.634, 6.238], [6.186, 8.025, 9.806], [5.438, 2.043, 12.004], [9.563, 1.232, 10.285], [9.471, 5.82, 7.986], [0.996, 1.225, 6.168], [10.416, 8.448, 5.435], [9.896, 5.512, 12.499], [2.024, 6.709, 6.092], [6.22, 2.295, 5.83], [6.49, 9.203, 6.377], [7.465, 2.416, 8.146], [5.609, 8.139, 7.233], [10.46, 7.014, 10.234], [2.268, 9.375, 6.052], [1.428, 2.209, 10.194], [5.518, 10.246, 5.643], [4.375, 5.021, 22.651], [6.512, 9.876, 15.379], [6.86, 10.27, 20.884], [8.334, 3.27, 22.271], [7.894, 8.765, 16.507], [5.526, 8.455, 18.956], [2.287, 4.889, 15.447], [1.61, 3.267, 20.885], [4.377, 8.519, 22.648], [6.857, 3.271, 20.888], [9.582, 3.279, 20.683], [4.378, 1.52, 22.648], [0.141, 3.656, 16.906], [5.745, 5.021, 21.178], [4.335, 10.272, 20.691], [5.525, 5.073, 18.977], [4.527, 0.459, 16.725], [1.61, 6.767, 20.887], [1.935, 1.515, 22.698], [9.63, 1.522, 22.637], [7.605, 0.142, 17.672], [0.496, 5.018, 21.17], [0.121, 6.764, 17.092], [7.189, 8.522, 22.699], [1.934, 5.015, 22.7], [10.324, 1.502, 18.988], [2.015, 10.478, 16.756], [5.32, 1.51, 19.005], [1.375, 5.163, 17.202], [0.499, 8.516, 21.168], [4.331, 6.772, 20.693], [8.224, 5.029, 18.588], [8.259, 8.468, 18.669], [3.175, 1.601, 14.92], [6.572, 1.57, 16.748], [5.139, 6.232, 16.69], [9.257, 6.736, 18.568], [0.5, 1.516, 21.167], [7.19, 1.519, 22.698], [5.4, 3.309, 16.903], [9.977, 10.382, 13.295], [9.417, 10.192, 18.631], [4.441, 10.032, 18.648], [1.935, 8.518, 22.699], [8.681, 8.655, 14.594], [6.859, 6.77, 20.889], [1.612, 10.268, 20.882], [4.291, 3.383, 18.574], [3.961, 8.214, 14.464], [4.16, 5.11, 13.724], [9.628, 5.023, 22.644], [9.556, 3.36, 18.483], [9.63, 8.519, 22.639], [8.336, 6.768, 22.272], [4.33, 3.276, 20.693], [9.582, 6.771, 20.683], [7.188, 5.02, 22.701], [3.08, 3.266, 22.277], [8.336, 10.269, 22.269], [5.747, 1.52, 21.177], [9.585, 10.271, 20.683], [3.082, 10.266, 22.274], [0.345, 8.654, 18.992], [6.844, 4.945, 17.036], [2.989, 5.017, 18.513], [4.115, 6.777, 18.426], [3.082, 6.766, 22.277], [5.748, 8.521, 21.176], [1.277, 8.595, 17.015], [9.812, 9.508, 16.78], [0.252, 5.051, 19.091], [3.812, 6.37, 15.116], [2.78, 3.547, 13.862], [3.027, 8.693, 18.506], [7.808, 6.8, 16.823], [7.725, 10.489, 13.642], [10.317, 10.043, 11.149], [7.848, 2.877, 17.479], [4.531, 10.151, 14.523], [2.656, 6.994, 16.864], [7.272, 4.475, 15.092], [5.516, 0.674, 12.885]]}, "structure_after_r2SCAN": {"cell_angstrom": [10.5, 10.5, 28.0], "elements": "O Si O O Si Si O O O O O Si O Si O Si O O Si O O O O Si Si O Si O Si O Si O O O Si Si O O Si O O O Si O Si O Si Si Si O O O Si Si O O O Si O O O O O O O Si O O O O O O O O O Hf Hf O O O O O O O O Hf O O O O O O O Hf O O O O O O Hf Hf O O O O Hf O Hf Hf O O O Hf Hf O O O O Hf O O O Hf O Hf O O O Hf Hf Hf O Hf O Hf O Hf Hf Hf Hf O O Hf Tm O O Tm Tm O Tm O O O", "tags": "1000001100100110001011011011110010101011100100010011000011100010000010102122111222221221122212122111122111111221111212211121222222222211112211111111111111", "positions_angstrom": [[8.573, 9.261, 9.74], [5.124, 1.172, 6.32], [5.323, 3.706, 8.658], [8.865, 1.651, 6.023], [7.66, 2.62, 6.542], [10.136, 1.412, 6.993], [6.135, 3.423, 12.678], [3.618, 0.944, 10.181], [8.237, 4.099, 6.29], [4.528, 6.225, 8.664], [10.243, 8.272, 12.426], [8.641, 9.618, 8.15], [7.549, 8.554, 5.299], [2.797, 1.427, 16.231], [3.727, 2.669, 11.877], [0.167, 6.698, 8.684], [8.772, 8.165, 7.448], [3.753, 8.69, 9.125], [2.925, 10.068, 9.532], [9.89, 0.076, 7.872], [9.879, 3.915, 10.525], [7.177, 2.124, 14.669], [0.75, 8.021, 7.888], [9.672, 6.969, 11.63], [10.1, 9.174, 13.84], [2.434, 0.303, 8.184], [7.406, 8.481, 10.702], [8.106, 7.151, 11.295], [2.904, 2.416, 10.43], [3.158, 3.896, 9.782], [5.025, 7.752, 8.709], [9.002, 6.321, 5.48], [6.048, 1.998, 10.45], [10.246, 2.674, 8.022], [7.309, 3.55, 13.818], [6.013, 2.256, 8.855], [0.856, 8.934, 14.783], [3.163, 4.462, 7.261], [10.289, 2.567, 9.706], [0.871, 3.462, 12.677], [7.124, 9.546, 11.812], [3.552, 1.296, 5.94], [1.809, 5.321, 6.959], [2.57, 2.71, 17.152], [9.44, 5.14, 6.508], [1.423, 5.681, 8.512], [2.34, 0.419, 6.574], [9.99, 4.051, 12.177], [8.935, 7.883, 5.84], [7.305, 10.165, 7.426], [1.756, 9.662, 10.52], [8.698, 3.432, 12.969], [4.047, 4.688, 8.653], [1.264, 8.144, 6.339], [5.156, 1.198, 7.958], [0.493, 4.634, 6.238], [6.202, 7.998, 9.771], [5.352, 2.234, 11.915], [9.39, 1.376, 10.256], [9.471, 5.82, 7.986], [0.996, 1.225, 6.168], [10.416, 8.448, 5.435], [9.946, 5.656, 12.465], [2.024, 6.709, 6.092], [6.22, 2.295, 5.83], [6.49, 9.203, 6.377], [7.465, 2.416, 8.146], [5.609, 8.139, 7.233], [10.43, 7.085, 10.205], [2.268, 9.375, 6.052], [1.327, 2.143, 10.207], [5.518, 10.246, 5.643], [4.008, 5.296, 22.332], [6.307, 10.059, 15.082], [6.492, 10.545, 20.564], [7.967, 3.545, 21.951], [7.66, 9.024, 16.226], [5.082, 8.801, 18.547], [2.019, 5.14, 15.13], [1.242, 3.542, 20.565], [4.01, 8.794, 22.328], [6.489, 3.546, 20.568], [9.215, 3.554, 20.364], [4.01, 1.795, 22.329], [-0.188, 3.933, 16.581], [5.377, 5.296, 20.859], [3.968, 10.547, 20.372], [5.214, 5.324, 18.676], [4.353, 0.73, 16.416], [1.242, 7.042, 20.568], [1.568, 1.79, 22.379], [9.262, 1.797, 22.317], [7.413, 0.442, 17.339], [0.129, 5.292, 20.85], [-0.126, 7.034, 16.787], [6.822, 8.796, 22.38], [1.567, 5.29, 22.38], [10.052, 1.792, 18.688], [2.084, 10.654, 16.956], [4.947, 1.771, 18.685], [1.092, 5.397, 16.867], [0.132, 8.791, 20.848], [3.964, 7.047, 20.373], [7.928, 5.323, 18.317], [7.949, 8.753, 18.341], [2.809, 1.603, 14.643], [6.294, 1.832, 16.511], [4.893, 6.468, 16.381], [8.964, 7.018, 18.258], [0.132, 1.791, 20.847], [6.823, 1.794, 22.378], [5.121, 3.588, 16.559], [9.871, 10.626, 13.094], [9.133, 10.492, 18.326], [3.818, 10.271, 18.336], [1.568, 8.793, 22.379], [8.577, 8.908, 14.38], [6.491, 7.045, 20.569], [1.245, 10.543, 20.562], [4.009, 3.648, 18.242], [3.821, 8.369, 14.064], [3.998, 5.254, 13.488], [9.261, 5.297, 22.324], [9.254, 3.644, 18.181], [9.262, 8.794, 22.32], [7.968, 7.043, 21.952], [3.962, 3.55, 20.374], [9.215, 7.046, 20.363], [6.82, 5.295, 22.382], [2.713, 3.541, 21.958], [7.969, 10.544, 21.949], [5.38, 1.794, 20.857], [9.218, 10.546, 20.363], [2.715, 10.541, 21.955], [-0.02, 8.88, 18.731], [6.581, 5.222, 16.75], [2.686, 5.255, 18.18], [3.823, 7.013, 18.125], [2.714, 7.041, 21.958], [5.38, 8.796, 20.857], [1.028, 8.782, 16.861], [9.631, 9.797, 16.526], [-0.052, 5.328, 18.768], [3.582, 6.581, 14.798], [2.642, 3.675, 13.714], [2.581, 8.713, 18.452], [7.572, 7.06, 16.521], [7.594, 10.738, 13.429], [10.348, 10.213, 11.01], [7.52, 3.176, 17.266], [4.32, 10.306, 14.253], [2.435, 7.266, 16.528], [7.141, 4.751, 14.853], [5.456, 0.9, 12.802]]}, "notes_on_the_results": {"known_limit": "Where our DFT code holds a lanthanide's 4f shell in the core, it uses pslibrary's PAW files with an added f projector. That projector was set by agreement with VASP, so a repeat in VASP isn't wholly independent. "}, "run_times": ["melt and quench of 2 cells with the learned potential PET-MAD, 64 runs (154 atoms): 1,906 to 5,126 s each on 4 vCPUs (AMD EPYC, Intel Xeon).", "r²SCAN relaxation in our DFT code, 128 runs (154 atoms): 114 to 823 s each on 16 vCPUs (AMD EPYC, Intel Xeon).", "HSE06 single point in our DFT code, 4 runs (154 atoms): 477 to 564 s each on 16 vCPUs (AMD EPYC)."]}